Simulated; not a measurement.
{"formula": "KLi6BiO6", "space_group": "R-3m", "property": "Seebeck coefficient against doping and temperature", "of": {"carriers": "electrons"}, "method": {"name": "Boltzmann equation at a constant relaxation time, on HSE06's bands with spin–orbit coupling, as our own script fitted them to its levels and r²SCAN's", "program": "The DFT code and BoltzTraP2 26.3.1", "known_error": "In our only tests with gaps over 1 eV in r²SCAN, on three oxides and TiCoSb, whose gaps reach 2.2 eV, it fell short of all 14 measured coefficients, typically by a third."}, "notes": ["BoltzTraP2 interpolated the bands from 276 k-points that symmetry leaves distinct, and misses further points near the edges by about 2 meV.", "Each mass is that of one parabolic band with as many electrons and the same conductivity or Seebeck coefficient.", "The values without an axis are for grains of all orientations side by side.", "While one sign of carrier conducts, the coefficient depends on how the relaxation time changes with energy, and not on its length. The second set of values has scattering in proportion to the density of states, which in doped crystals missed measurements by more, nearly always falling short, and sometimes had the wrong sign.", "The highest power factor is sought among the dopings of 10¹⁷ to 10²¹ per cm³ that give the coefficient the carriers' own sign, and leave the Fermi level within 0.5 eV of the gap.", "Doping only moves the Fermi level in the static crystal's bands, which is crude at 10²¹ per cm³. Phonon drag and polarons are left out, and whether the crystal can be so doped or so heated isn't calculated.", "The remaining notes are on the crystal's structure and ground state.", "The gap in r²SCAN is typically 20 to 30% too narrow, by our tests."], "caution": "Some of these results are doubtful; see the notes after them.", "values": {"net_doping_per_cm3": [1e+18, 1e+19, 1e+20, 1e+21], "seebeck_coefficient_microvolt_per_K": {"300 K": [-411, -220, -73, null], "600 K": [-502, -306, -131, null], "900 K": [-557, -360, -175, null]}, "seebeck_coefficient_with_scattering_by_density_of_states_microvolt_per_K": {"300 K": [-360, -174, -43, null], "600 K": [-449, -255, -86, null], "900 K": [-500, -303, -122, null]}, "seebeck_coefficient_by_axis_microvolt_per_K": {"a": {"300 K": [-411, -220, -73, null], "600 K": [-503, -307, -132, null], "900 K": [-557, -360, -175, null]}, "c": {"300 K": [-410, -219, -72, null], "600 K": [-501, -305, -130, null], "900 K": [-555, -358, -174, null]}}, "conductivity_over_relaxation_time_1e18_per_ohm_m_s": {"300 K": [0.052, 0.51, 4.8, null], "600 K": [0.049, 0.49, 4.6, null], "900 K": [0.046, 0.45, 4.3, null]}, "conductivity_over_relaxation_time_by_axis_1e18_per_ohm_m_s": {"a": {"300 K": [0.055, 0.55, 5.1, null], "600 K": [0.052, 0.52, 4.9, null], "900 K": [0.049, 0.49, 4.6, null]}, "c": {"300 K": [0.045, 0.45, 4.1, null], "600 K": [0.042, 0.42, 3.9, null], "900 K": [0.039, 0.39, 3.7, null]}}, "fermi_level_above_the_conduction_band_bottom_eV": {"300 K": [-0.06, 0.01, 0.14, null], "600 K": [-0.17, -0.05, 0.12, null], "900 K": [-0.31, -0.13, 0.09, null]}, "conductivity_mass_in_electron_masses": {"300 K": [0.54, 0.55, 0.59, null], "600 K": [0.58, 0.58, 0.62, null], "900 K": [0.62, 0.62, 0.65, null]}, "seebeck_mass_in_electron_masses": {"300 K": [0.53, 0.53, 0.54, null], "600 K": [0.54, 0.54, 0.55, null], "900 K": [0.54, 0.55, 0.55, null]}, "highest_power_factor_over_relaxation_time_1e10_W_per_m_K2_s": {"300 K": 2.9, "600 K": 7.9, "900 K": 14}, "doping_at_that_power_factor_per_cm3": {"300 K": 3e+19, "600 K": 9e+19, "900 K": 2e+20}, "seebeck_coefficient_at_that_power_factor_microvolt_per_K": {"300 K": -136, "600 K": -139, "900 K": -146}, "gap_of_these_bands_eV": 3.27}, "structure": {"cell": {"a": 8.399, "c": 7.287}, "sites": [["K", "3a", 0, 0, 0], ["Li", "18g", 0.3448, 0, 0.5], ["Bi", "3b", 0, 0, 0.5], ["O", "18h", 0.1237, 0.8763, 0.6557]], "relaxed_in": "r²SCAN", "starting_structure": "a measured one from the Crystallography Open Database"}, "ground_state": {"method": "r²SCAN", "program": "dft", "energy_above_hull_meV_per_atom": 0, "magnetic_order": "none"}, "notes_on_the_results": {"notes": ["The bands are r²SCAN's, corrected by a fit to HSE06's own levels at 54 k-points. Near the edges the fit misses a point that is left out of it by about 14 meV, on average.", "The bands have a gap of 3.27 eV, against a gap of 2.36 eV in r²SCAN with spin–orbit coupling.", "Within 0.3 eV of their bottom, the conduction bands have minima at Γ (one valley). Near the valence band's top the fit misses one of HSE06's own levels by 32 meV.", "A null Seebeck coefficient at one doping is where the Fermi level would lie over 0.5 eV beyond the gap, which wasn't calculated."]}, "run_times": {"this_property": ["r²SCAN+SOC single point with band energies, 6 runs (14 atoms, 80 k-points): from 6 s (bands at 12 k-points) to 25 s (bands at 166 k-points) on 16 vCPUs (AMD EPYC), summing to 73 s.", "Gaussian-process model of a hybrid's correction to the bands, 4 runs: 1 to 2 s each on 4 vCPUs (Intel Xeon), summing to 6 s.", "HSE06+SOC single point with band energies, 3 runs (14 atoms, 54 k-points, light settings): from 74 s (bands at 12 k-points) to 1.8 min (bands at 18 k-points) on 16 vCPUs (AMD EPYC), summing to 4.5 min.", "BoltzTraP2, band interpolation and Boltzmann transport (14 atoms, 9 bands, 276 irreducible k-points): 6 s on 4 vCPUs (Intel Xeon).", "BoltzTraP2, band interpolation and search for valleys (14 atoms, 9 bands, 276 irreducible k-points): 3 s on 4 vCPUs (Intel Xeon).", "Together these used 92 vCPU-minutes."]}}